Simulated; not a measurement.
{"formula": "Y5Rh2O12", "space_group": "C2/m", "property": "surface energy and work function", "of": {"face": "(1 0 0)", "termination": "2 Y, with 2 O at 0.35 Å beneath it as cut"}, "method": {"name": "r²SCAN on a slab", "program": "dft", "known_error": "In our r²SCAN tests on four faces of Fe and Ni, work functions were 0.25 to 1.0 eV too low, and Fe's mean surface energy matched measurement; other magnets' are untested."}, "notes": ["The slab was started in the crystal's magnetic order, and no other was tried at the face.", "The surface stress is rough: in our test on one face of a metal, it went from 0.8 to 1.9 N/m with the mesh and the thickness.", "The moments are sizes, for each element's outermost atoms, however deep those lie. Each is within a sphere whose radius is about 0.4 of its atom's shortest bond, so a change in that bond at the face changes the value by that alone.", "The cut breaks 18.9 Y–O (2.29 to 2.30 Å) bonds per nm², for the two new faces together.", "The slab is bare and stoichiometric. A learned potential (PET-OMat) chose its cut and starting positions, from which r²SCAN relaxed it. A reconstruction may have been missed, and no other thickness was tried.", "The remaining notes are on the crystal's structure and ground state.", "Without a U, r²SCAN can turn an insulating oxide or halide with moments into a metal.", "r²SCAN can give a metal moments that are too large, or that the real one lacks, and can choose the wrong order."], "caution": "The crystal's structure or ground state is in some doubt; see the notes after the results.", "structure": {"cell": {"a": 12.276, "b": 5.868, "c": 7.223, "beta": 107.23}, "sites": [["Y", "2a", 0, 0, 0], ["Y", "4i", 0.3027, 0, 0.1399], ["Y", "4i", 0.309, 0, 0.6703], ["Rh", "4h", 0, 0.2463, 0.5], ["O", "4i", 0.0002, 0, 0.681], ["O", "4i", 0.4997, 0, 0.312], ["O", "8j", 0.1524, 0.2492, 0.0741], ["O", "8j", 0.1648, 0.2638, 0.5832]], "relaxed_in": "r²SCAN", "starting_structure": "a calculated one from the Alexandria database", "slab": {"atoms": 38, "thickness_A": 11.7, "surface_cell": {"a": 5.87, "b": 7.22, "gamma": 90.0}}}, "values": {"surface_energy_J_per_m2": 1.56, "work_function_eV": 3.5, "tensile_surface_stress_averaged_over_directions_N_per_m": -0.3, "outer_atoms_move_out_from_slab_middle_A": {"Y": -0.3}, "moment_within_spheres_of_topmost_atoms_μB": {"Rh": 0.64}, "their_moment_within_spheres_in_the_crystal_μB": {"Rh": 0.7}}, "ground_state": {"method": "r²SCAN", "program": "dft", "energy_above_hull_meV_per_atom": 0, "magnetic_order": "ferromagnetic", "kind_of_order_is_decided_in_this_method": false}, "notes_on_the_results": {"notes": ["The remaining notes are on the crystal's structure and ground state.", "The magnetic order is undecided, since the lowest states are too close to rank with confidence.", "The ground state leaves out spin–orbit coupling, which is strong on Rh, and can change or remove the moments, and with them the order and any gap."]}, "run_times": {"this_property": ["The learned potential PET-OMat, first guess at the structure, which DFT may not use (19 atoms): 9 s on 4 vCPUs (AMD EPYC).", "The learned potential PET-OMat, screening and relaxations of candidate slabs, 3 runs (at most 96 atoms): from 2.0 min (1 face) to 7.2 min (14 faces) on 16 vCPUs (AMD EPYC), summing to 16 min.", "r²SCAN relaxation in a fixed cell, 4 runs (spin-polarised, cell with vacuum): from 63 s (38 atoms, 35 k-points, 5 steps) to 5.8 min (76 atoms, 24 k-points, 6 steps) on 16 vCPUs (Intel Xeon), summing to 12 min.", "r²SCAN single point, 6 runs (spin-polarised): from 38 s (19 atoms, 10×10×10 k-mesh) to 5.4 min (38 atoms, 100 k-points, cell with vacuum) on 16 vCPUs, summing to 18 min.", "Together these used 12 vCPU-hours.", "These runs were for 3 cuts of its faces together."]}}